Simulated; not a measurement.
{"formula": "Sr3In8", "space_group": "Immm", "property": "orbital make-up of the electronic states", "method": {"name": "r²SCAN, with Löwdin's projections of the states", "program": "our DFT code", "known_error": "In our tests on 61 crystals, our DFT code and VASP agreed within 0.05 eV on a centre and 1 point on a share nine times in ten, but another choice of orbitals often changes a share by 10 to 60% of itself, and typically moves a centre by 0.1 eV, or by 0.3 for an early metal's d and 0.7 for a metal's p."}, "notes": ["Our DFT code projects the states on free atoms' orbitals, made orthogonal by Löwdin's method, and our own script averages over energy, so counts and shares are approximate.", "A shell's centre is the mean energy of the middle 80% of its filled states, over all its element's atoms, and its marks are the means around their 10% and 90% points. Its count includes its share of the bonds, so a formally empty shell has one too.", "Energies are from the Fermi level, and states are counted down to −17 eV. A shell may have gaps between its marks, so its centre is a mean and needn't be a level. Weight in a distant band can pull a mark far out, and the centre too.", "Densities of states are of both spins, and are converged to about 5%, except beside narrow peaks and in dips. Those at the Fermi level are averaged over about 0.1 eV, so beside a steep edge they take in its tail.", "The rest of the states lies in shells that aren't named, such as most elements' outer s, or in no orbital, as between the atoms. Most metals' empty p shells aren't projected on, so their neighbours' counts and shares take in part of that weight.", "The empty d shell of Sr is projected on for the shares, and not for the counts.", "The d shell of Sr is wide enough to take in part of the neighbours' states, so its weight at the Fermi level can be too high.", "These states are calculated without spin–orbit coupling, which would split In 5p."], "values": {"filled_shells": {"In 5s": {"electrons_per_atom": 1.1, "centre_eV": -5.89, "lower_mark_eV": -8.3, "upper_mark_eV": -2.4}, "In 5p": {"electrons_per_atom": 2.4, "centre_eV": -2.53, "lower_mark_eV": -6.6, "upper_mark_eV": -0.5}}, "states_at_the_fermi_level_per_eV_per_atom": 0.37, "mean_states_per_eV_per_atom_in_ranges_from_the_fermi_level": {"−1.5 to 0 eV": 0.48, "−0.3 to 0 eV": 0.39, "0 to 0.3 eV": 0.33, "0 to 1.5 eV": 0.41}, "shares_at_the_fermi_level_percent": {"In 5p": 60, "Sr 4d": 29, "In 5s": 8, "the rest": 3}, "states_at_the_fermi_level_per_eV_per_atom_of_its_element": {"Sr 4d": 0.39, "In 5s": 0.041, "In 5p": 0.3}}, "structure": {"cell": {"a": 4.785, "b": 4.868, "c": 29.049}, "sites": [["Sr", "2a", 0, 0, 0], ["Sr", "4j", 0.5, 0, 0.3542], ["In", "4i", 0, 0, 0.2507], ["In", "4i", 0, 0, 0.4519], ["In", "4j", 0.5, 0, 0.0945], ["In", "4j", 0.5, 0, 0.1907]], "relaxed_in": "r²SCAN", "starting_structure": "a calculated one from the Open Quantum Materials Database"}, "ground_state": {"method": "r²SCAN", "program": "our DFT code", "energy_above_hull_meV_per_atom": 36, "magnetic_order": "none"}, "notes_on_the_results": {"notes": ["Within 1.5 eV of the Fermi level the density of states, per eV and atom and averaged over about 0.1 eV, is highest (0.60) at +1.40 eV. Within 1.5 eV of the Fermi level it is lowest (0.31) at +0.35 eV."]}, "run_times": {"this_property": ["Our DFT code, r²SCAN single point with density of states, 2 runs (11 atoms, 8×8×8 k-mesh, 14×14×14 k-mesh for the density of states): 75 to 94 s each on 16 vCPUs (AMD EPYC).", "Of these, the runs added for the analysis of the shells (methods run: r²SCAN) used 25 vCPU-minutes.", "Of these, the runs added for the analysis of the Fermi level (methods run: r²SCAN) used 20 vCPU-minutes.", "A calculation may also rest on runs that weren't added for it."]}}